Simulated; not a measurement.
{"material": "amorphous SiO₂/largely crystalline HfO₂ with an oxide layer of 75% Zr and 25% Pr", "family": "dipole layers between amorphous silica and largely crystalline hafnia", "design": {"dopant": "Pr", "codopant": "Zr", "share": 75}, "added_cations_1e14_per_cm2": {"Pr": 1.81, "Zr": 5.44}, "method": "Learned potentials made this structure. NEP89 quenched the two films, and PET-MAD relaxed them, and then, with every mass set to 25 u, melted the middle of the stack at 5000 K, held it at 3200 K for 4.5 ps, cooled it to 1400 K in 9 ps and then to 100 K, and relaxed it. r²SCAN in our DFT code at 500 eV (PAW, Γ point, dipole correction) then relaxed it for up to 12 steps, towards 0.12 eV/Å. Atoms tagged 0 stayed where the potentials put them, and those tagged 2 moved as one body. The undoped stacks' and crystalline oxides' values were calculated beforehand in our DFT code, with the same PAW files. A threshold shift is the vacuum step of a blank, which is the same stack with a layer of HfO₂, less this stack's. The learned potential is poor for open 4f shells, so it melted La in place of Pr, and only the DFT relaxation tells the two apart. There Pr is trivalent, with its 4f electrons held in the core, so their levels are left out of the gap.", "check_against_measurements": "This method missed its check: for six elements, differences between mean shifts were 0.32 V off, where 0.25 was allowed and predicting no change gives 0.44. That supports a large change's direction, and not its size. The other quantities are unchecked. No measured shift was compared for Pr. No measured shift was compared for Zr.", "limits": "There is no silicon channel, gate metal or fixed charge, and the layer was put at the interface by hand. The potentials have no explicit long-range electrostatics. PET-MAD's energies favour large dipoles more than r²SCAN's do, so it probably exaggerates differences between layers. The slab's free faces can set its gap. The melt's height is fixed by an assumed volume for each oxide, which the added thickness mostly repeats.", "note": "This is one small glass. Its step scatters from glass to glass by 0.6 to 1.2 V, depending on the layer, so only the mean of many is a prediction. A state's shares are as our DFT code divides it among the atoms, and another division would give other shares.", "caution": "Some of these results are doubtful; see the notes after them.", "zero_of_the_shifts": "The blank only adds HfO₂ to HfO₂, which should shift nothing, yet its vacuum step lies 0.26 ± 0.05 V from that of the stack with no layer, for an unknown cause. So the zero of these shifts is unsure by about that much, and those from the blank were mostly more negative than the measured ones.", "threshold_shift_of_all_cells_V": {"mean": -0.261, "standard_error": 0.068, "cells": 128, "mean_from_the_stack_with_no_layer": 0.004}, "r2SCAN": {"vacuum_step_hafnia_less_silica_eV": -1.071, "slab_gap_eV": 4.233, "highest_filled_state_shares": {"O": 0.95, "Si": 0.0, "Hf": 0.05, "Zr": 0.0, "Pr": 0.0}, "lowest_empty_state_shares": {"O": 0.39, "Si": 0.02, "Hf": 0.06, "Zr": 0.47, "Pr": 0.07}, "threshold_shift_V": -0.032, "largest_force_left_eV_per_angstrom": 0.056, "dopants": {"Pr": {"effective_coordination_number": 5.33, "oxygen_bond_angstrom": 2.439, "share_of_its_oxygens_on_Si": 0.33, "share_of_its_oxygens_on_Hf": 0.42}, "Zr": {"effective_coordination_number": 4.75, "oxygen_bond_angstrom": 2.038, "share_of_its_oxygens_on_Si": 0.27, "share_of_its_oxygens_on_Hf": 0.5}}, "Si_O_Si_bridges": 44, "oxygens_on_one_Si": 8, "O_O_bonds": 0}, "structure_from_the_learned_potentials": {"cell_angstrom": [10.5, 10.5, 29.0], "elements": "O Si O Si O O Si Si O Si O Si O O O O Si O O O O Si Si O O O Si O O O O O Si O O O O Si O O O O Si O O Si Si Si O O O Si O O Si O O O O O O Si Si O O O O O Si Si Si Si O O O O O Hf O Hf O Hf O O O O Hf O O O Hf O O O Hf Hf O O O O O Hf O O O Hf O O O O O Hf Hf Hf Hf Hf Hf O O Hf O O O O Hf Hf O Hf O O Hf O Hf O O O O Hf Hf Hf O O O O O O O Zr O O O O O Zr O O O Zr Zr Zr Pr Pr O O O Zr O", "tags": "11000111100000111010100001100110101010001001010000001100100111111111110012121112111122121221121111122122122212211212212221221212222211112212121111111111111111111111111", "positions_angstrom": [[0.754, 9.537, 10.173], [6.645, 2.648, 11.104], [5.775, 4.204, 5.46], [0.482, 7.724, 6.104], [7.397, 4.171, 7.47], [2.92, 3.672, 9.858], [7.354, 10.231, 11.56], [5.765, 10.029, 14.129], [5.137, 3.164, 11.267], [7.151, 4.893, 6.023], [1.87, 5.605, 8.339], [2.647, 4.184, 8.349], [4.549, 8.046, 6.362], [10.038, 4.964, 7.335], [6.988, 2.583, 9.545], [6.64, 5.502, 10.671], [6.227, 6.775, 9.779], [0.224, 9.252, 5.559], [7.599, 7.62, 9.573], [6.677, 8.81, 7.474], [6.888, 1.241, 11.835], [1.114, 0.074, 6.012], [10.056, 5.0, 5.704], [2.691, 8.866, 8.265], [0.391, 0.531, 7.38], [2.893, 3.144, 12.441], [3.7, 3.882, 11.265], [0.072, 7.45, 7.679], [1.223, 1.496, 5.231], [10.226, 6.109, 9.842], [0.388, 1.079, 12.082], [8.544, 4.627, 5.199], [2.264, 8.968, 9.89], [0.797, 4.043, 5.223], [4.235, 10.355, 13.567], [3.434, 2.932, 5.515], [6.879, 9.981, 10.01], [5.918, 7.465, 6.993], [4.088, 4.281, 7.614], [10.306, 6.548, 5.221], [5.501, 3.694, 16.268], [8.363, 1.619, 7.565], [0.286, 5.98, 8.36], [0.315, 4.124, 11.351], [2.669, 10.062, 6.065], [7.452, 5.19, 12.045], [9.507, 0.617, 8.187], [7.537, 9.067, 8.82], [5.611, 6.534, 8.285], [2.092, 7.518, 6.052], [8.942, 9.605, 8.292], [4.738, 3.371, 6.418], [7.645, 3.591, 11.961], [9.788, 1.118, 9.709], [7.131, 2.637, 7.955], [1.788, 3.089, 7.477], [8.897, 5.898, 12.074], [5.706, 2.26, 7.188], [6.842, 6.506, 6.056], [6.803, 5.616, 13.462], [1.682, 9.669, 13.514], [10.284, 0.141, 10.916], [3.728, 7.051, 11.383], [5.103, 7.548, 10.651], [3.815, 5.463, 11.593], [2.492, 7.441, 10.399], [6.681, 9.483, 12.871], [3.076, 9.84, 11.09], [3.085, 9.472, 12.723], [10.404, 5.693, 11.393], [1.808, 2.898, 5.839], [3.081, 8.616, 6.699], [0.241, 0.103, 18.271], [2.04, 8.961, 23.797], [7.884, 2.32, 17.629], [5.54, 8.959, 23.792], [0.302, 5.305, 18.408], [0.303, 6.822, 19.695], [3.66, 5.368, 18.196], [3.791, 2.562, 23.359], [9.024, 2.622, 19.849], [3.895, 1.347, 19.628], [5.706, 2.64, 19.496], [0.283, 4.243, 14.06], [3.793, 4.031, 21.968], [7.293, 4.03, 21.977], [5.392, 4.167, 18.286], [2.049, 6.518, 23.741], [2.093, 7.95, 19.844], [0.29, 4.034, 21.98], [7.29, 2.557, 23.363], [1.412, 7.136, 15.479], [5.582, 0.24, 20.177], [9.04, 6.517, 23.748], [3.773, 6.821, 19.682], [0.258, 1.512, 19.675], [3.948, 0.069, 17.999], [1.994, 10.275, 16.322], [2.09, 5.417, 20.179], [2.044, 3.71, 23.788], [7.295, 1.305, 21.777], [5.638, 8.517, 17.414], [3.799, 6.559, 21.782], [0.283, 1.308, 21.782], [9.306, 4.552, 16.327], [5.543, 5.148, 22.265], [0.288, 9.28, 21.983], [7.294, 6.558, 21.786], [8.972, 5.386, 20.111], [3.789, 9.279, 21.976], [9.039, 3.708, 23.796], [9.048, 4.106, 18.396], [1.99, 4.075, 18.595], [3.792, 7.81, 23.369], [2.02, 9.416, 18.3], [0.29, 7.813, 23.376], [9.041, 5.149, 22.272], [2.155, 0.097, 20.026], [5.542, 1.265, 23.729], [7.291, 7.81, 23.373], [3.79, 1.304, 21.777], [8.938, 0.046, 20.032], [7.293, 9.277, 21.978], [5.542, 6.515, 23.742], [9.105, 9.218, 18.311], [0.289, 2.561, 23.367], [7.219, 10.37, 17.872], [5.542, 10.393, 22.259], [0.293, 6.56, 21.791], [9.039, 8.961, 23.801], [2.039, 10.397, 22.265], [5.538, 3.707, 23.789], [7.3, 6.669, 19.599], [0.329, 8.115, 18.052], [2.005, 4.396, 16.473], [7.536, 7.819, 17.821], [2.039, 1.269, 23.733], [9.039, 10.397, 22.266], [7.303, 1.297, 19.546], [2.044, 5.15, 22.266], [9.276, 9.794, 16.07], [9.037, 1.266, 23.74], [2.002, 2.595, 19.95], [5.472, 5.415, 20.092], [3.602, 7.916, 12.758], [8.96, 9.921, 11.596], [9.016, 7.882, 19.867], [2.947, 6.28, 16.232], [9.632, 1.682, 15.252], [6.338, 0.903, 14.872], [3.471, 7.937, 17.632], [3.912, 5.572, 14.648], [0.72, 6.568, 12.451], [0.292, 3.349, 15.862], [0.344, 2.817, 17.951], [5.435, 6.625, 16.597], [5.506, 7.875, 19.4], [7.97, 0.935, 16.165], [0.99, 2.889, 12.716], [0.625, 0.076, 15.011], [10.132, 6.455, 14.417], [3.743, 1.515, 16.026], [1.628, 1.893, 14.756], [7.233, 5.059, 18.253], [3.644, 2.747, 18.026], [5.728, 5.33, 15.148], [5.65, 9.07, 15.43]]}, "structure_after_r2SCAN": {"cell_angstrom": [10.5, 10.5, 29.0], "elements": "O Si O Si O O Si Si O Si O Si O O O O Si O O O O Si Si O O O Si O O O O O Si O O O O Si O O O O Si O O Si Si Si O O O Si O O Si O O O O O O Si Si O O O O O Si Si Si Si O O O O O Hf O Hf O Hf O O O O Hf O O O Hf O O O Hf Hf O O O O O Hf O O O Hf O O O O O Hf Hf Hf Hf Hf Hf O O Hf O O O O Hf Hf O Hf O O Hf O Hf O O O O Hf Hf Hf O O O O O O O Zr O O O O O Zr O O O Zr Zr Zr Pr Pr O O O Zr O", "tags": "11000111100000111010100001100110101010001001010000001100100111111111110012121112111122121221121111122122122212211212212221221212222211112212121111111111111111111111111", "positions_angstrom": [[0.715, 9.377, 10.134], [6.689, 2.581, 11.1], [5.775, 4.204, 5.46], [0.482, 7.724, 6.104], [7.397, 4.171, 7.47], [2.946, 3.573, 9.81], [7.293, 10.148, 11.459], [5.64, 9.782, 13.941], [5.168, 3.047, 11.249], [7.151, 4.893, 6.023], [1.87, 5.605, 8.339], [2.647, 4.184, 8.349], [4.549, 8.046, 6.362], [10.038, 4.964, 7.335], [7.036, 2.564, 9.543], [6.742, 5.438, 10.585], [6.262, 6.738, 9.766], [0.224, 9.252, 5.559], [7.606, 7.634, 9.585], [6.677, 8.81, 7.474], [6.967, 1.173, 11.816], [1.114, 0.074, 6.012], [10.056, 5.0, 5.704], [2.691, 8.866, 8.265], [0.391, 0.531, 7.38], [2.903, 2.978, 12.352], [3.727, 3.754, 11.217], [0.072, 7.45, 7.679], [1.223, 1.496, 5.231], [10.212, 6.126, 9.822], [0.297, 0.838, 12.088], [8.544, 4.627, 5.199], [2.243, 8.862, 9.853], [0.797, 4.043, 5.223], [4.093, 10.183, 13.478], [3.434, 2.932, 5.515], [6.79, 10.007, 9.914], [5.918, 7.465, 6.993], [4.088, 4.281, 7.614], [10.306, 6.548, 5.221], [5.426, 3.331, 15.948], [8.363, 1.619, 7.565], [0.286, 5.98, 8.36], [0.337, 3.974, 11.07], [2.669, 10.062, 6.065], [7.525, 5.139, 11.976], [9.507, 0.617, 8.187], [7.537, 9.067, 8.82], [5.611, 6.534, 8.285], [2.092, 7.518, 6.052], [8.942, 9.605, 8.292], [4.738, 3.371, 6.418], [7.66, 3.532, 11.972], [9.814, 1.053, 9.719], [7.131, 2.637, 7.955], [1.788, 3.089, 7.477], [9.001, 5.767, 12.023], [5.706, 2.26, 7.188], [6.842, 6.506, 6.056], [6.894, 5.646, 13.358], [1.544, 9.365, 13.3], [10.232, -0.038, 10.862], [3.737, 6.915, 11.319], [5.13, 7.454, 10.66], [3.859, 5.333, 11.487], [2.518, 7.332, 10.324], [6.544, 9.328, 12.657], [3.056, 9.725, 11.027], [2.992, 9.267, 12.622], [10.483, 5.544, 11.302], [1.808, 2.898, 5.839], [3.081, 8.616, 6.699], [0.105, -0.263, 17.85], [1.962, 8.539, 23.363], [7.77, 2.033, 17.272], [5.462, 8.537, 23.359], [0.234, 4.918, 17.995], [0.205, 6.431, 19.28], [3.584, 4.975, 17.818], [3.712, 2.14, 22.925], [8.95, 2.257, 19.467], [3.862, 0.883, 19.18], [5.631, 2.235, 19.16], [0.19, 3.992, 13.743], [3.715, 3.609, 21.534], [7.214, 3.608, 21.543], [5.312, 3.761, 17.96], [1.97, 6.096, 23.307], [1.958, 7.552, 19.444], [0.211, 3.612, 21.546], [7.211, 2.135, 22.929], [1.496, 6.83, 15.252], [5.53, -0.196, 19.75], [8.961, 6.095, 23.314], [3.659, 6.452, 19.281], [0.159, 1.138, 19.255], [4.115, -0.343, 17.504], [1.932, 10.058, 16.005], [2.011, 5.019, 19.763], [1.965, 3.288, 23.355], [7.216, 0.883, 21.343], [5.443, 8.345, 17.151], [3.72, 6.137, 21.349], [0.204, 0.886, 21.348], [9.213, 4.321, 15.947], [5.464, 4.726, 21.831], [0.209, 8.858, 21.549], [7.215, 6.136, 21.352], [8.875, 5.005, 19.682], [3.71, 8.857, 21.542], [8.96, 3.286, 23.363], [8.939, 3.762, 18.011], [1.915, 3.672, 18.213], [3.713, 7.388, 22.936], [1.866, 9.002, 17.835], [0.212, 7.391, 22.942], [8.962, 4.727, 21.839], [2.125, -0.32, 19.515], [5.463, 0.843, 23.295], [7.212, 7.388, 22.939], [3.711, 0.882, 21.343], [8.86, -0.34, 19.638], [7.214, 8.855, 21.544], [5.463, 6.093, 23.308], [8.983, 8.844, 17.934], [0.21, 2.139, 22.933], [7.18, 10.069, 17.506], [5.463, 9.971, 21.826], [0.214, 6.138, 21.357], [8.96, 8.539, 23.367], [1.96, 9.975, 21.832], [5.459, 3.285, 23.356], [7.181, 6.326, 19.174], [0.206, 7.737, 17.622], [2.001, 3.986, 16.081], [7.387, 7.538, 17.47], [1.96, 0.847, 23.3], [8.96, 9.975, 21.832], [7.239, 0.939, 19.17], [1.965, 4.728, 21.833], [9.202, 9.491, 15.648], [8.958, 0.844, 23.306], [1.89, 2.193, 19.551], [5.393, 5.024, 19.676], [3.582, 7.749, 12.702], [8.874, 9.744, 11.46], [8.93, 7.494, 19.464], [3.019, 5.874, 15.87], [9.517, 1.434, 14.95], [6.162, 0.672, 14.662], [3.38, 7.595, 17.313], [4.02, 5.145, 14.307], [0.864, 6.32, 12.366], [0.207, 3.069, 15.523], [0.232, 2.454, 17.552], [5.274, 6.348, 16.296], [5.396, 7.505, 19.075], [7.872, 0.645, 15.831], [0.975, 2.71, 12.444], [0.499, -0.152, 14.722], [10.112, 6.21, 14.304], [3.682, 1.355, 15.584], [1.534, 1.672, 14.457], [7.127, 4.729, 17.81], [3.58, 2.353, 17.693], [5.812, 5.051, 14.955], [5.612, 8.742, 15.149]]}, "notes_on_the_results": {"known_limit": "Where our DFT code holds a lanthanide's 4f shell in the core, it uses pslibrary's PAW files with an added f projector. That projector was set by agreement with VASP, so a repeat in VASP isn't wholly independent. "}, "run_times": ["melt and quench of 2 cells with the learned potential PET-MAD, 64 runs (167 atoms): 2,138 to 7,939 s each on 4 vCPUs (AMD EPYC, Intel Xeon).", "r²SCAN relaxation in our DFT code, 128 runs (167 atoms): 136 to 1,283 s each on 16 vCPUs (AMD EPYC, Intel Xeon).", "HSE06 single point in our DFT code, 4 runs (167 atoms): 531 to 1,352 s each on 16 vCPUs (AMD EPYC, Intel Xeon)."]}